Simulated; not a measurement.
{"formula": "Ga4O3(BO3)2", "space_group": "C2/m", "property": "electric field gradients and quadrupole couplings", "method": {"name": "r²SCAN", "program": "dft", "known_error": "In our tests on 74 crystals, 83 quadrupole couplings of various elements lay typically 10% from the measured ones, and within 25% four times in five, though small ones can be far off."}, "notes": ["The gradients are for atoms at rest. Vzz is the tensor's principal value of largest size. A coupling is the size of eQVzz/h, for the isotope's tabulated quadrupole moment Q (Stone, IAEA, INDC(NDS)-0833, 2021). A site's number counts its element's sites in the structure's order.", "The remaining notes are on the crystal's structure and ground state.", "The gap in r²SCAN is typically 20 to 30% too narrow, by our tests."], "caution": "Some of these results are doubtful; see the notes after them.", "values": {"sites": {"Ga1": {"Vzz_1e21_V_per_m2": -16.1, "asymmetry": 0.31, "Vzz_axis": "towards a neighbouring O", "isotope": "69Ga", "quadrupole_coupling_size_MHz": 66.5, "highest_NQR_line_MHz": 33.8}, "Ga2": {"Vzz_1e21_V_per_m2": -16.3, "asymmetry": 0.68, "Vzz_axis": "towards a neighbouring O", "isotope": "69Ga", "quadrupole_coupling_size_MHz": 67.3, "highest_NQR_line_MHz": 36.2}, "Ga3": {"Vzz_1e21_V_per_m2": 4.74, "asymmetry": 0.28, "Vzz_axis": "towards a neighbouring O", "isotope": "69Ga", "quadrupole_coupling_size_MHz": 19.6, "highest_NQR_line_MHz": 9.93}, "Ga4": {"Vzz_1e21_V_per_m2": 4.47, "asymmetry": 0.89, "Vzz_axis": "along b", "isotope": "69Ga", "quadrupole_coupling_size_MHz": 18.5, "highest_NQR_line_MHz": 10.4}, "B1": {"Vzz_1e21_V_per_m2": 2.48, "asymmetry": 0.08, "isotope": "11B", "quadrupole_coupling_size_MHz": 2.44, "highest_NQR_line_MHz": 1.22}, "B2": {"Vzz_1e21_V_per_m2": 2.39, "asymmetry": 0.1, "isotope": "11B", "quadrupole_coupling_size_MHz": 2.35, "highest_NQR_line_MHz": 1.17}, "O1": {"Vzz_1e21_V_per_m2": -6.37, "asymmetry": 0.24, "isotope": "17O", "quadrupole_coupling_size_MHz": 3.94, "highest_NQR_line_MHz": 1.17}, "O2": {"Vzz_1e21_V_per_m2": -9.33, "asymmetry": 0.32, "isotope": "17O", "quadrupole_coupling_size_MHz": 5.77, "highest_NQR_line_MHz": 1.7}, "O3": {"Vzz_1e21_V_per_m2": -8.47, "asymmetry": 0.12, "isotope": "17O", "quadrupole_coupling_size_MHz": 5.25, "highest_NQR_line_MHz": 1.57}, "O4": {"Vzz_1e21_V_per_m2": 7.4, "asymmetry": 0.32, "isotope": "17O", "quadrupole_coupling_size_MHz": 4.58, "highest_NQR_line_MHz": 1.35}, "O5": {"Vzz_1e21_V_per_m2": 8.03, "asymmetry": 0.3, "isotope": "17O", "quadrupole_coupling_size_MHz": 4.97, "highest_NQR_line_MHz": 1.46}, "O6": {"Vzz_1e21_V_per_m2": 7.83, "asymmetry": 0.56, "isotope": "17O", "quadrupole_coupling_size_MHz": 4.84, "highest_NQR_line_MHz": 1.38}, "O7": {"Vzz_1e21_V_per_m2": -8.07, "asymmetry": 0.87, "isotope": "17O", "quadrupole_coupling_size_MHz": 4.99, "highest_NQR_line_MHz": 1.35}}}, "structure": {"cell": {"a": 15.751, "b": 5.639, "c": 11.114, "beta": 133.93}, "sites": [["Ga", "4e", 0.25, 0.25, 0], ["Ga", "4f", 0.25, 0.25, 0.5], ["Ga", "4i", 0.0034, 0, 0.2655], ["Ga", "4i", 0.1314, 0, 0.1353], ["B", "4i", 0.2901, 0, 0.79], ["B", "4i", 0.4971, 0, 0.2983], ["O", "4i", 0.0038, 0, 0.9008], ["O", "4i", 0.1558, 0, 0.8711], ["O", "4i", 0.211, 0, 0.3665], ["O", "4i", 0.2737, 0, 0.6497], ["O", "4i", 0.3762, 0, 0.1646], ["O", "8j", 0.0629, 0.291, 0.3708], ["O", "8j", 0.2004, 0.2851, 0.1397]], "relaxed_in": "r²SCAN", "starting_structure": "a calculated one from the Alexandria database"}, "ground_state": {"method": "r²SCAN", "program": "dft", "energy_above_hull_meV_per_atom": 76, "magnetic_order": "none"}, "notes_on_the_results": {"notes": ["By Löwdin's projections, Ga1's p orbital along the axis of Vzz holds 0.42 electrons, and the two across it 0.39 each on average; Ga2's p orbital along the axis of Vzz holds 0.43 electrons, and the two across it 0.39 each on average; Ga3's p orbital along the axis of Vzz holds 0.38 electrons, and the two across it 0.39 each on average. These counts move charge from anions to cations, so they compare only between sites with like neighbours, and to about 0.03 electron. In our tests an imbalance of under 0.2 electron followed the gradient poorly.", "Where the asymmetry is near 1, Vzz's sign and axis say little.", "The remaining notes are on the crystal's structure and ground state.", "Another structure of this formula, one from the Materials Project in space group Cm, lies 45 meV per atom below the crystal."]}, "run_times": {"this_property": ["r²SCAN single point with electric field gradients (30 atoms, 144 k-points): 13 s on 16 vCPUs (AMD EPYC).", "r²SCAN single point (30 atoms, 144 k-points): 20 s on 16 vCPUs (AMD EPYC).", "Together these used 8.8 vCPU-minutes."]}}